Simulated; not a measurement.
{"formula": "CsN3S2O4", "space_group": "P2_1/c", "property": "band gap under pressure", "method": {"name": "r²SCAN, from cells of slightly less and more volume with the shape and atoms relaxed, at 0 K", "program": "dft", "known_error": "In our tests of r²SCAN on nine mostly stiff crystals without moments, the gap's dE/d ln V was on average 1.0 eV from the measured one and its dE/dP 7 meV per GPa, though a soft crystal's error per GPa can be many times that."}, "notes": ["The remaining notes are on the crystal's structure and ground state.", "r²SCAN makes azides too stable beside N₂. So an azide can seem stable though the real one would release energy by giving off N₂.", "The gap in r²SCAN is typically 20 to 30% too narrow, by our tests."], "caution": "Some of these results are doubtful; see the notes after them.", "structure": {"cell": {"a": 9.128, "b": 10.517, "c": 8.181, "beta": 109.49}, "sites": [["Cs", "4e", 0.2015, 0.0819, 0.3999], ["N", "4e", 0.0495, 0.7166, 0.9218], ["N", "4e", 0.1407, 0.7216, 0.5203], ["N", "4e", 0.2371, 0.6545, 0.6191], ["S", "4e", 0.2802, 0.0037, 0.9373], ["S", "4e", 0.4561, 0.7286, 0.2338], ["O", "4e", 0.1678, 0.5411, 0.2752], ["O", "4e", 0.228, 0.1109, 0.0165], ["O", "4e", 0.4356, 0.6363, 0.0946], ["O", "4e", 0.432, 0.1713, 0.7616]], "relaxed_in": "r²SCAN", "starting_structure": "a measured one from the Crystallography Open Database"}, "values": {"gap_slope_with_pressure_meV_per_GPa": -27.5, "gap_slope_with_log_volume_eV": 0.33, "least_direct_gap_slope_with_log_volume_eV": 0.17, "hydrostatic_bulk_modulus_GPa": 12.2}, "ground_state": {"method": "r²SCAN", "program": "dft", "energy_above_hull_meV_per_atom": 306, "band_gap_eV": 3.04, "magnetic_order": "none"}, "notes_on_the_results": {"notes": ["With 2% less and more volume (steps of 0.02 in ln V), and the shape and atoms relaxed, the pressure changes by +0.26 and −0.23 GPa, which is a bulk modulus of 12.2 GPa. Each 1% of volume changes a by 0.34%, b by 0.30% and c by 0.37%, and the angles too.", "The r²SCAN gap changes by −7 meV when squeezed and by +7 meV when stretched, so dE/d ln V is 0.33 eV and dE/dP is −27.5 meV per GPa.", "The least direct gap changes by −3 meV when squeezed and by +3 meV when stretched, so its dE/d ln V is 0.17 eV and its dE/dP is −14.0 meV per GPa.", "A slope of under 1 eV in the volume is within the method's error, so even its sign is unsure."]}, "run_times": {"this_property": ["r²SCAN relaxation in a fixed cell, 9 runs (40 atoms, 60 k-points): from 40 s (4 steps) to 2.6 min (7 steps) on 16 vCPUs (Intel Xeon), summing to 14 min.", "r²SCAN single point with band energies, 3 runs (40 atoms, 16 k-points): from 20 s (bands at 23 k-points) to 52 s (bands at 57 k-points) on 16 vCPUs (Intel Xeon), summing to 2.0 min.", "Together these used 4.4 vCPU-hours."]}}